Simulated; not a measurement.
{"formula": "LiInGeO4", "space_group": "Pnma", "property": "dielectric response", "method": {"name": "r²SCAN perturbation theory, at 0 K", "program": "dft", "known_error": "In our tests against measurements, in r²SCAN, electronic permittivities of main-group and closed-shell compounds were typically 4% too high (65 crystals), and static ones under 20 were 4% off (85, mostly measured at room temperature)."}, "notes": ["The indices and the reflectance, at normal incidence, hold well below the gap and above the vibrations, and the polarisability is by Clausius and Mossotti's relation. A single permittivity is a mean over directions, and the single index and the reflectance follow from the mean electronic permittivity. The principal indices are listed lowest first, and the birefringence is their spread.", "Tensors have x along a and y in the plane of a and b, and a Born tensor is that of the atom at its site's listed position, with a row for each direction of the field. An element's sites are numbered in the structure's order.", "The listed frequencies are harmonic, at Γ and transverse, with each degenerate set given once. Stability away from Γ wasn't calculated.", "The remaining notes are on the crystal's structure and ground state.", "The gap in r²SCAN is typically 20 to 30% too narrow, by our tests."], "values": {"static_permittivity": 10.0, "electronic_permittivity": 3.44, "ionic_permittivity": 6.59, "refractive_index": 1.86, "principal_refractive_indices": [1.844, 1.852, 1.871], "birefringence": 0.027, "reflectance_below_the_gap": 0.09, "electronic_polarisability_Å3_per_formula_unit": 8.76, "static_permittivity_tensor": [[10.2, 0, 0], [0, 11.3, 0], [0, 0, 8.6]], "electronic_permittivity_tensor": [[3.5, 0, 0], [0, 3.4, 0], [0, 0, 3.43]], "born_charges_e": [{"site": "Li", "mean": 1.13, "tensor": [[1.04, -0.2, 0], [-0.13, 1.07, -0.09], [-0.06, -0.05, 1.29]]}, {"site": "In", "mean": 3.37, "tensor": [[3.52, 0, 0], [0, 3.45, 0], [0.08, 0, 3.15]]}, {"site": "Ge", "mean": 3.12, "tensor": [[3.25, 0, -0.16], [0, 3.05, 0], [0.29, 0, 3.05]]}, {"site": "O1", "mean": -1.86, "tensor": [[-2.61, 0, -0.04], [0, -1.47, 0], [0.11, 0, -1.5]]}, {"site": "O2", "mean": -1.82, "tensor": [[-1.67, 0, 0.31], [0, -1.39, 0], [0.37, 0, -2.39]]}, {"site": "O3", "mean": -1.97, "tensor": [[-1.76, 0.27, 0.29], [0.39, -2.36, 0.14], [0.31, 0.19, -1.8]]}], "infrared_active_frequencies_cm-1": [122, 126, 143, 159, 171, 171, 200, 205, 213, 240, 252, 276, 288, 302, 312, 329, 349, 362, 376, 380, 404, 417, 426, 463, 484, 487, 508, 530, 648, 740, 752, 768, 772, 798, 839], "permittivity_that_each_adds": [0.03, 0.0, 0.0, 0.07, 0.12, 1.12, 0.95, 0.08, 0.04, 0.02, 0.21, 0.01, 0.53, 0.73, 0.28, 0.01, 0.46, 0.55, 0.0, 0.12, 0.0, 0.04, 0.08, 0.17, 0.01, 0.0, 0.24, 0.09, 0.29, 0.13, 0.01, 0.04, 0.1, 0.02, 0.01], "other_optical_frequencies_cm-1": [77, 81, 81, 120, 125, 126, 137, 145, 145, 158, 176, 183, 196, 199, 199, 200, 231, 244, 246, 261, 275, 293, 302, 331, 337, 377, 388, 389, 401, 403, 410, 426, 438, 466, 477, 511, 546, 648, 671, 672, 709, 717, 771, 774, 789, 806], "highest_polar_longitudinal_frequency_cm-1": 854}, "structure": {"cell": {"a": 10.738, "b": 6.088, "c": 4.999}, "sites": [["Li", "4a", 0, 0, 0], ["In", "4c", 0.2282, 0.25, 0.4912], ["Ge", "4c", 0.4135, 0.25, 0.9395], ["O", "4c", 0.0599, 0.25, 0.712], ["O", "4c", 0.4064, 0.25, 0.2847], ["O", "8d", 0.166, 0.5317, 0.2721]], "relaxed_in": "r²SCAN", "starting_structure": "a calculated one from the Materials Project"}, "ground_state": {"method": "r²SCAN", "program": "dft", "energy_above_hull_meV_per_atom": 0, "magnetic_order": "none"}, "notes_on_the_results": {"notes": ["Of the 6.59 that the ions add to the mean permittivity, 1.12 comes from the vibration at 171 cm⁻¹ (kinetic energy 41% O, 39% In and 15% Ge), 0.95 from that at 200 cm⁻¹ (66% Li and 16% O) and 0.73 from that at 302 cm⁻¹ (64% Li and 29% O). The lowest vibration that adds 0.1 or more is at 171 cm⁻¹ (40% Ge, 40% In and 14% O), and adds 0.12. The polar vibrations' mean frequency, weighted by what each adds and taken over inverse squares, is 249 cm⁻¹.", "The lowest optical vibration's kinetic energy is 62% In, 19% O and 18% Ge, and the highest one's 81% O and 16% Ge.", "The structure's symmetry forbids piezoelectricity."]}, "run_times": {"this_property": ["r²SCAN DFPT Γ-point phonons, permittivity and Born charges with their ground state (28 atoms, 36 k-points, further k-points of its own for the field's response): 67 s on 16 vCPUs (AMD EPYC)."]}}